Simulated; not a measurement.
{"subject": "Diffusion of B along the coincidence interface of Mo(110) with N-terminated WC-type TaN(0001)", "series": ["Solutes and the host's own atoms diffusing along the coincidence interface of Mo(110) with N-terminated WC-type TaN(0001), in which the moving element changes", "Diffusion of B along interfaces of Mo (bcc), in which the liner or cap changes"], "method": "Plane-wave PAW r²SCAN, at a cutoff of 510 eV, with no spin–orbit coupling, zero-point energy, tunnelling or entropy. The periodic cell has 187 sites and one defect, 7.7 Å from its images. Its size is fixed, as are the atoms at its second interface, 12.6 Å away through the Mo and 10.1 Å on the other side. The perfect crystal's cell has 128 sites, and meshes that are about as dense. A learned potential proposed the defect's forms and the hops between them, some of several atoms at once, from 4.5 Å into the Mo, where heights are negative, to 1.0 Å beyond the interface. The guest wasn't tried on the sites of the TaN or inside that, where it may lie lower. An optimiser of ours then relaxed on r²SCAN's forces the forms that might be lowest, and the forms and saddles of the lowest routes, aiming at 0.03 eV/Å, on 3 k-points and with a Gaussian smearing of 0.25 eV. Those runs had no spin. Hops in which atoms pass from site to site in a ring round the cell were left out. Each relaxed hop was traced from end to end, in steps that move no atom by more than about 1 Å, so a short one may have no points but its ends and its top. No frequencies were calculated. Each energy is a single point on 24 k-points, with a search for lower electronic states, extrapolated from a smearing of 0.15 eV. There the program solves a few k-points and interpolates to the rest, and the search's trials take a coarser mesh. The other methods are such single points on r²SCAN's deciding structures, on 24 k-points, scaled to their own volume of Mo: PBEsol (480 eV, lengths × 0.9932) and RPBE (480 eV, lengths × 1.008). Lengths, charges and moments are r²SCAN's. A route is a chain of hops that carries B on without end, at least partly along the named direction, and its migration barrier is its highest point over that defect's lowest form. Each activation energy counts from the lowest state in its own cell, so where the interface binds the mover it can have a higher one than the crystal and still carry more. An activation energy adds the cost of forming that defect from the lowest state of B in the same cell, with the host's atoms taken from or given to the perfect crystal. B was made to travel only as an interstitial.", "known_errors": "In random cases without a gap, a second search, twice as hard and on another potential, changed the easiest direction's value by 0.03 eV on average (2% of the mean value), and by over 0.1 eV in 4 of 32, and the other direction's by 0.02 eV on average (1% of the mean value), and by over 0.1 eV in 3 of 32. In tests, mostly of metals' grain boundaries, a new search in a cell of about twice the area changed the easiest direction's value by 0.15 eV on average (8% of the mean value), and by over 0.1 eV in 7 of 12, and the other direction's by 0.13 eV on average (6% of the mean value), and by over 0.1 eV in 3 of 11. One ordered boundary or interface at 0 K isn't a real one, which is more disordered and has many routes.", "lab_check": "This sort missed its lab check, of activation energies along wires' interfaces. Differences between liners or caps were off by 0.39 eV, or 128% of their measured size. Real liners and caps are often amorphous, and ours are crystals.", "clean_interface": {"method": "r²SCAN", "surface_cells_of_wire_and_partner": [15, 14], "angle_between_their_shortest_lattice_vectors_deg": 0.4, "wire_strain_percent": 0, "partner_principal_strains_percent": [1.4, -0.7], "wire_thickness_A": 12.6, "partner_thickness_A": 10.1, "wire_atoms_in_a_full_layer": 15, "wire_atoms_added_at_the_interface": -1, "wires_outer_layers": [{"atoms": 14, "spacing_from_the_partners_first_layer_A": 1.42}], "pairs_across_the_interface": {"Mo-N": {"shortest_A": 2.14, "within_2.7_A": {"pairs_per_nm2": 39.9, "mean_A": 2.22}}, "Mo-Ta": {"shortest_A": 2.81, "within_3.89_A": {"pairs_per_nm2": 13.3, "mean_A": 2.83}}}, "work_of_parting_one_layer_within_the_wire_J_m2": 5.94, "found_by": "learned potentials' searches over translations and the number of the wire's atoms, with the lowest forms relaxed in r²SCAN. The orientation and termination were chosen, and the interface was kept sharp."}, "in_the_perfect_crystal": [{"defect": "B on a site", "searched": {"PET-MAD": {"starts": 5, "forms": 1}, "r²SCAN": {"forms": 1}}, "forms": [{"form": "A", "B": {"neighbours_A": {"Mo": [2.45, 2.46, 2.46, 2.47, 2.63]}, "next_atom_beyond_those_A": 3.0, "Voronoi_volume_A3": 14.9, "from_the_nearest_Mo_site_A": 0.48, "Bader_charge_e": -0.77}, "over_the_lowest_form_eV": {"r²SCAN": 0.0}}], "lowest_form_over_the_lowest_state_of_B_here_eV": {"r²SCAN": 0.35, "PBEsol": 0.19, "RPBE": 0.39}}, {"defect": "B as an interstitial", "searched": {"PET-MAD": {"starts": 18, "forms": 2, "paths": 10}, "r²SCAN": {"forms": 1, "paths": 1}}, "forms": [{"form": "A", "B": {"neighbours_A": {"Mo": [1.98, 1.98, 2.2, 2.2, 2.21, 2.21]}, "next_atom_beyond_those_A": 3.53, "Voronoi_volume_A3": 9.6, "Bader_charge_e": -1.09}, "over_the_lowest_form_eV": {"r²SCAN": 0.0}}], "lowest_form_over_the_lowest_state_of_B_here_eV": {"r²SCAN": 0.0, "PBEsol": 0.0, "RPBE": 0.0}, "main_hops": [{"hop": 1, "between_forms": ["A", "A"], "atoms_that_move_A": [["B", 1.58]], "B_at_the_top": {"neighbours_A": {"Mo": [2.04, 2.04, 2.04, 2.04]}, "next_atom_beyond_those_A": 2.77, "Voronoi_volume_A3": 10.5, "Bader_charge_e": -0.88}, "top_over_its_two_ends_eV": {"r²SCAN": [1.28, 1.28]}, "top_over_the_lowest_form_eV": {"r²SCAN": 1.28}}], "lowest_route_in_any_direction": {"hops_in_a_repeat": 2, "repeat_A": 3.15, "highest_hop": 1, "migration_barrier_eV": {"r²SCAN": 1.28, "PBEsol": 1.24, "RPBE": 1.2}}}], "at_the_interface": [{"defect": "B on a site", "searched": {"PET-MAD": {"starts": 45, "forms": 31}, "r²SCAN": {"forms": 5}}, "forms": [{"form": "A", "B": {"height_A": -1.64, "neighbours_A": {"Mo": [2.18, 2.22, 2.22, 2.46, 2.5, 2.53, 2.8], "N": [2.66]}, "next_atom_beyond_those_A": 3.19, "Voronoi_volume_A3": 13.0, "from_the_nearest_Mo_site_A": 1.48, "Bader_charge_e": -0.84}, "over_the_lowest_form_eV": {"r²SCAN": 0.0}}, {"form": "B", "B": {"height_A": -3.44, "neighbours_A": {"Mo": [2.38, 2.41, 2.47, 2.58, 2.61, 2.74, 2.79, 2.79, 2.82]}, "next_atom_beyond_those_A": 3.31, "Voronoi_volume_A3": 14.3, "from_the_nearest_Mo_site_A": 0.39, "Bader_charge_e": -0.87}, "over_the_lowest_form_eV": {"r²SCAN": 0.15}}], "lowest_form_over_the_lowest_state_of_B_here_eV": {"r²SCAN": 1.42, "PBEsol": 1.37, "RPBE": 1.25}}, {"defect": "B as an interstitial", "searched": {"PET-MAD": {"starts": 224, "forms": 107, "paths": 747}, "r²SCAN": {"forms": 19, "paths": 14, "further_tops_looked_at": 28}}, "forms": [{"form": "A", "B": {"height_A": -1.79, "neighbours_A": {"Mo": [2.09, 2.09, 2.1, 2.11, 2.16, 2.19]}, "next_atom_beyond_those_A": 2.97, "Voronoi_volume_A3": 9.6, "Bader_charge_e": -1.17}, "over_the_lowest_form_eV": {"r²SCAN": 0.0}}, {"form": "B", "B": {"height_A": -1.87, "neighbours_A": {"Mo": [2.1, 2.1, 2.19, 2.24, 2.35, 2.43, 2.48]}, "next_atom_beyond_those_A": 2.86, "Voronoi_volume_A3": 10.5, "Bader_charge_e": -1.05}, "over_the_lowest_form_eV": {"r²SCAN": 0.07}}, {"form": "C", "B": {"height_A": -1.79, "neighbours_A": {"Mo": [2.07, 2.08, 2.12, 2.13, 2.15, 2.19]}, "next_atom_beyond_those_A": 2.98, "Voronoi_volume_A3": 9.6, "Bader_charge_e": -1.17}, "over_the_lowest_form_eV": {"r²SCAN": 0.09}}, {"form": "D", "B": {"height_A": -1.87, "neighbours_A": {"Mo": [2.1, 2.11, 2.17, 2.24, 2.29, 2.42, 2.55]}, "next_atom_beyond_those_A": 2.87, "Voronoi_volume_A3": 10.4, "Bader_charge_e": -1.06}, "over_the_lowest_form_eV": {"r²SCAN": 0.16}}, {"form": "E", "B": {"height_A": -1.8, "neighbours_A": {"Mo": [2.03, 2.06, 2.15, 2.15, 2.16, 2.19]}, "next_atom_beyond_those_A": 3.01, "Voronoi_volume_A3": 9.6, "Bader_charge_e": -1.16}, "over_the_lowest_form_eV": {"r²SCAN": 0.52}}, {"form": "F", "B": {"height_A": -1.87, "neighbours_A": {"Mo": [2.03, 2.03, 2.13, 2.17, 2.23, 2.24]}, "next_atom_beyond_those_A": 2.67, "Voronoi_volume_A3": 9.7, "Bader_charge_e": -1.04}, "over_the_lowest_form_eV": {"r²SCAN": 0.87}}, {"form": "G", "B": {"height_A": -1.83, "neighbours_A": {"Mo": [2.0, 2.03, 2.17, 2.18, 2.2, 2.21]}, "next_atom_beyond_those_A": 2.97, "Voronoi_volume_A3": 9.7, "Bader_charge_e": -1.15}, "over_the_lowest_form_eV": {"r²SCAN": 1.18}}, {"form": "H", "B": {"height_A": -1.86, "neighbours_A": {"Mo": [1.98, 1.99, 2.19, 2.21, 2.24, 2.24]}, "next_atom_beyond_those_A": 2.68, "Voronoi_volume_A3": 9.7, "Bader_charge_e": -1.01}, "over_the_lowest_form_eV": {"r²SCAN": 1.36}}, {"form": "I", "B": {"height_A": -1.84, "neighbours_A": {"Mo": [1.96, 1.96, 2.24, 2.25, 2.26, 2.27]}, "next_atom_beyond_those_A": 2.69, "Voronoi_volume_A3": 9.9, "Bader_charge_e": -0.96}, "over_the_lowest_form_eV": {"r²SCAN": 1.78}}, {"form": "J", "B": {"height_A": -1.84, "neighbours_A": {"Mo": [1.97, 2.0, 2.21, 2.22, 2.23, 2.27]}, "next_atom_beyond_those_A": 2.88, "Voronoi_volume_A3": 10.0, "Bader_charge_e": -1.08}, "over_the_lowest_form_eV": {"r²SCAN": 1.93}}], "lowest_form_over_the_lowest_state_of_B_here_eV": {"r²SCAN": 0.0, "PBEsol": 0.0, "RPBE": 0.0}, "main_hops": [{"hop": 1, "between_forms": ["D", "C"], "atoms_that_move_A": [["B", 3.27]], "B_at_the_top": {"height_A": -1.75, "neighbours_A": {"Mo": [1.98, 2.02, 2.13, 2.18]}, "next_atom_beyond_those_A": 2.61, "Voronoi_volume_A3": 11.0, "Bader_charge_e": -0.84}, "top_over_its_two_ends_eV": {"r²SCAN": [2.07, 2.15]}, "top_over_the_lowest_form_eV": {"r²SCAN": 2.24}}, {"hop": 2, "between_forms": ["F", "J"], "atoms_that_move_A": [["B", 1.52]], "B_at_the_top": {"height_A": -1.75, "neighbours_A": {"Mo": [2.01, 2.03, 2.13, 2.17, 2.28]}, "next_atom_beyond_those_A": 2.82, "Voronoi_volume_A3": 10.6, "Bader_charge_e": -0.91}, "top_over_its_two_ends_eV": {"r²SCAN": [1.41, 0.35]}, "top_over_the_lowest_form_eV": {"r²SCAN": 2.27}}, {"hop": 3, "between_forms": ["H", "G"], "atoms_that_move_A": [["B", 1.49]], "B_at_the_top": {"height_A": -1.83, "neighbours_A": {"Mo": [2.03, 2.06, 2.08, 2.1]}, "next_atom_beyond_those_A": 2.63, "Voronoi_volume_A3": 10.6, "Bader_charge_e": -0.88}, "top_over_its_two_ends_eV": {"r²SCAN": [1.0, 1.18]}, "top_over_the_lowest_form_eV": {"r²SCAN": 2.36}}, {"hop": 4, "between_forms": ["I", "E"], "atoms_that_move_A": [["B", 1.5]], "B_at_the_top": {"height_A": -1.86, "neighbours_A": {"Mo": [2.0, 2.02, 2.11, 2.13]}, "next_atom_beyond_those_A": 2.67, "Voronoi_volume_A3": 10.5, "Bader_charge_e": -0.87}, "top_over_its_two_ends_eV": {"r²SCAN": [0.61, 1.87]}, "top_over_the_lowest_form_eV": {"r²SCAN": 2.39}}], "lowest_route_along_[-111]": {"hops_in_a_repeat": 10, "repeat_A": {"[-111]": 13.64, "[1-12]": 7.72}, "highest_hop": 4, "migration_barrier_eV": {"r²SCAN": 2.39, "PBEsol": 2.35, "RPBE": 2.25}}, "lowest_route_along_[1-12]": {"hops_in_a_repeat": 10, "repeat_A": {"[-111]": 13.64, "[1-12]": 7.72}, "highest_hop": 4, "migration_barrier_eV": {"r²SCAN": 2.39, "PBEsol": 2.35, "RPBE": 2.25}}}], "result": {"in the perfect crystal": {"carried_in_r²SCAN_by": "B as an interstitial", "activation_energy_eV": {"r²SCAN": 1.28, "PBEsol": 1.24, "RPBE": 1.2}}, "along [-111]": {"carried_in_r²SCAN_by": "B as an interstitial", "activation_energy_eV": {"r²SCAN": 2.39, "PBEsol": 2.35, "RPBE": 2.25}}, "along [1-12]": {"carried_in_r²SCAN_by": "B as an interstitial", "activation_energy_eV": {"r²SCAN": 2.39, "PBEsol": 2.35, "RPBE": 2.25}}, "segregation_energy_eV_negative_if_bound": {"r²SCAN": -1.99, "PBEsol": -1.9, "RPBE": -1.82}, "easiest_top_over_the_lowest_state_in_the_perfect_crystal_eV": {"r²SCAN": 0.39, "PBEsol": 0.45, "RPBE": 0.43}, "easiest_direction_less_the_perfect_crystal_eV": {"r²SCAN": 1.1, "PBEsol": 1.11, "RPBE": 1.05}, "agreement": "The methods agree on the sign. In r²SCAN, PBEsol and RPBE the activation energy is higher along the interface. They span 0.06 eV, or 5% of the largest.", "with_the_segregation_energy_counted": {"about": "That difference plus the segregation energy is the change in the activation energy of the flux of B, while it's dilute and in equilibrium with the perfect crystal. A strongly bound one soon fills its sites, and then gains less.", "easiest_direction_less_the_perfect_crystal_eV": {"r²SCAN": -0.89, "PBEsol": -0.79, "RPBE": -0.77}, "agreement": "The methods agree on the sign. In r²SCAN, PBEsol and RPBE that flux has a lower activation energy along the interface. They span 0.12 eV, or 13% of the largest."}, "log10_rates": {"about": "The common logarithm of (kT/h) exp(−E/kT), per second, with that activation energy as E. The prefactor is assumed, and entropies and correlation are left out, so it may be off by a few powers of ten.", "at_100_C": {"easiest direction": {"r²SCAN": -19.4, "PBEsol": -18.8, "RPBE": -17.5, "spread": 1.9}, "perfect crystal": {"r²SCAN": -4.4, "PBEsol": -3.9, "RPBE": -3.3, "spread": 1.1}}, "at_400_C": {"easiest direction": {"r²SCAN": -4.7, "PBEsol": -4.4, "RPBE": -3.7, "spread": 1.0}, "perfect crystal": {"r²SCAN": 3.6, "PBEsol": 3.9, "RPBE": 4.2, "spread": 0.6}}}}, "structures": {"of": "B as an interstitial, at the interface, relaxed in r²SCAN", "cell_A": [[0.0, 7.7175, 0.0], [-13.6428, 0.0, 0.0], [0.6107, 1.8029, 22.695]], "interface_at_z_A": 11.35, "symbols": "Mo Mo Mo Mo Mo Mo Mo Mo Mo Mo Mo Mo Mo Mo Mo Ta Ta Ta Ta Ta Ta Ta Ta Ta Ta Ta Ta Ta Ta N N N N N N N N N N N N N N Mo Mo Mo Mo Mo Mo Mo Mo Mo Mo Mo Mo Mo Mo Mo Mo Mo Mo Mo Mo Mo Mo Mo Mo Mo Mo Mo Mo Mo Mo Mo Mo Mo Mo Mo Mo Mo Mo Mo Mo Mo Mo Mo Mo Mo Mo Mo Mo Mo Mo Mo Mo Mo Mo Mo Mo Mo Mo Mo Mo N N N N N N N N N N N N N N Ta Ta Ta Ta Ta Ta Ta Ta Ta Ta Ta Ta Ta Ta N N N N N N N N N N N N N N Ta Ta Ta Ta Ta Ta Ta Ta Ta Ta Ta Ta Ta Ta N N N N N N N N N N N N N N Mo Mo Mo Mo Mo Mo Mo Mo Mo Mo Mo Mo Mo Mo B", "lowest_form_A": [[2.84, -5.92, 22.24], [1.86, -3.54, 22.28], [1.14, -0.99, 22.14], [5.51, -5.69, 22.22], [4.52, -3.18, 22.16], [3.78, -0.6, 22.22], [8.24, -5.53, 22.07], [7.29, -3.04, 22.18], [6.44, -0.48, 22.2], [11.09, -5.78, 22.06], [10.14, -3.08, 22.05], [9.21, -0.42, 22.05], [13.85, 1.66, 22.1], [12.91, -3.39, 22.07], [12.03, -0.74, 22.06], [10.18, -2.98, 19.2], [7.3, -2.43, 19.22], [4.36, -1.84, 19.28], [1.38, -1.24, 19.28], [12.1, -0.73, 19.21], [9.22, -0.23, 19.19], [6.33, 0.34, 19.23], [3.37, 0.92, 19.3], [14.04, 1.52, 19.24], [11.14, -5.72, 19.2], [8.26, -5.19, 19.2], [5.35, -4.61, 19.26], [2.38, -4.01, 19.32], [13.06, -3.46, 19.22], [10.5, -1.34, 20.61], [7.66, -0.77, 20.51], [4.77, -0.21, 20.51], [1.61, 0.48, 20.64], [12.4, 0.93, 20.63], [9.55, 1.38, 20.6], [6.69, -5.72, 20.5], [3.77, -5.15, 20.58], [0.64, -4.49, 20.63], [11.44, -4.07, 20.61], [8.6, -3.58, 20.58], [5.73, -2.95, 20.52], [2.65, -2.31, 20.7], [13.34, -1.78, 20.62], [1.22, -1.24, 1.73], [0.31, -6.4, 1.75], [13.07, -3.8, 1.67], [3.96, -1.13, 1.73], [3.05, -6.32, 1.75], [2.14, -3.79, 1.74], [6.72, -1.08, 1.62], [5.78, -6.23, 1.62], [4.85, -3.69, 1.65], [9.45, -1.1, 1.6], [8.54, -6.23, 1.61], [7.62, -3.66, 1.6], [12.17, -1.2, 1.63], [11.26, -6.31, 1.62], [10.36, -3.7, 1.6], [0.3, -2.44, 3.92], [13.03, 0.15, 3.91], [12.13, -4.98, 3.9], [3.06, -2.45, 3.94], [2.14, 0.13, 3.95], [1.21, -5.01, 3.94], [5.8, -2.41, 3.89], [4.89, 0.14, 3.91], [3.98, -5.02, 3.93], [8.51, -2.38, 3.86], [7.6, 0.19, 3.86], [6.7, -4.96, 3.88], [11.22, -2.4, 3.88], [10.32, 0.18, 3.86], [9.41, -4.96, 3.85], [13.02, -3.67, 6.14], [12.12, -1.1, 6.12], [11.23, -6.25, 6.1], [2.12, -3.72, 6.13], [1.18, -1.12, 6.12], [0.29, -6.26, 6.15], [4.88, -3.74, 6.13], [3.97, -1.15, 6.12], [3.03, -6.31, 6.12], [7.59, -3.71, 6.08], [6.7, -1.15, 6.09], [5.79, -6.3, 6.13], [10.33, -3.68, 6.08], [9.41, -1.12, 6.08], [8.51, -6.27, 6.07], [12.14, -4.87, 8.39], [11.23, -2.28, 8.37], [10.33, 0.28, 8.33], [1.23, -4.99, 8.39], [0.29, -2.36, 8.4], [13.06, 0.24, 8.4], [3.94, -5.1, 8.34], [2.89, -2.37, 8.27], [2.14, 0.15, 8.38], [6.73, -5.13, 8.37], [5.78, -2.57, 8.37], [4.87, 0.04, 8.34], [9.45, -4.92, 8.28], [8.53, -2.42, 8.29], [7.59, 0.08, 8.35], [10.55, -1.39, 12.03], [7.58, -0.74, 12.06], [4.67, -0.1, 12.1], [1.76, 0.4, 12.07], [12.5, 0.84, 12.05], [9.56, -6.34, 12.02], [6.64, -5.7, 12.12], [3.69, -5.1, 12.09], [0.79, -4.61, 12.07], [11.52, -4.14, 12.04], [8.56, -3.54, 12.04], [5.66, -2.9, 12.08], [2.71, -2.32, 12.07], [13.46, -1.88, 12.06], [10.2, -3.0, 13.45], [7.27, -2.41, 13.46], [4.34, -1.82, 13.47], [1.42, -1.28, 13.48], [12.15, -0.78, 13.46], [9.22, -0.24, 13.45], [6.3, 0.37, 13.49], [3.37, 0.94, 13.49], [0.45, -6.26, 13.47], [11.18, -5.76, 13.45], [8.25, -5.18, 13.46], [5.32, -4.58, 13.48], [2.4, -4.03, 13.48], [13.12, -3.52, 13.46], [10.52, -1.33, 14.89], [7.6, -0.76, 14.91], [4.66, -0.18, 14.93], [1.75, 0.37, 14.93], [12.47, 0.89, 14.9], [9.55, -6.29, 14.89], [6.62, -5.7, 14.92], [3.69, -5.13, 14.94], [0.78, -4.6, 14.92], [11.5, -4.08, 14.89], [8.57, -3.52, 14.9], [5.64, -2.94, 14.92], [2.72, -2.38, 14.93], [13.45, -1.86, 14.91], [10.19, -2.97, 16.33], [7.27, -2.41, 16.34], [4.34, -1.84, 16.38], [1.42, -1.28, 16.38], [12.14, -0.75, 16.34], [9.22, -0.22, 16.33], [6.29, 0.35, 16.36], [3.36, 0.92, 16.39], [0.45, -6.25, 16.36], [11.17, -5.72, 16.33], [8.24, -5.17, 16.33], [5.31, -4.6, 16.37], [2.39, -4.04, 16.39], [13.12, -3.5, 16.35], [10.52, -1.32, 17.75], [7.6, -0.77, 17.76], [4.66, -0.19, 17.8], [1.73, 0.38, 17.82], [12.46, 0.91, 17.77], [9.55, -6.28, 17.75], [6.62, -5.72, 17.77], [3.69, -5.14, 17.83], [0.76, -4.58, 17.81], [11.48, -4.06, 17.76], [8.57, -3.52, 17.76], [5.64, -2.95, 17.79], [2.71, -2.38, 17.84], [13.43, -1.83, 17.79], [1.42, -1.23, 10.63], [12.19, -0.91, 10.62], [9.29, -0.37, 10.64], [6.34, 0.42, 10.66], [3.38, -6.68, 10.64], [0.47, -6.28, 10.64], [11.22, -5.92, 10.61], [8.36, -5.22, 10.64], [5.47, -4.61, 10.67], [2.35, -3.96, 10.63], [13.15, -3.6, 10.62], [10.24, -3.16, 10.63], [7.34, -2.36, 10.64], [4.3, -1.59, 10.64], [4.17, -3.4, 9.56]], "top_of_the_easiest_route_A": [[2.84, -5.92, 22.24], [1.86, -3.54, 22.28], [1.14, -0.99, 22.14], [5.51, -5.69, 22.22], [4.52, -3.18, 22.16], [3.78, -0.6, 22.22], [8.24, -5.53, 22.07], [7.29, -3.04, 22.18], [6.44, -0.48, 22.2], [11.09, -5.78, 22.06], [10.14, -3.08, 22.05], [9.21, -0.42, 22.05], [13.85, 1.66, 22.1], [12.91, -3.39, 22.07], [12.03, -0.74, 22.06], [10.18, -2.98, 19.2], [7.3, -2.43, 19.22], [4.36, -1.84, 19.28], [1.38, -1.24, 19.28], [12.1, -0.73, 19.21], [9.22, -0.23, 19.19], [6.33, 0.34, 19.23], [3.37, 0.92, 19.3], [14.04, 1.52, 19.24], [11.14, -5.72, 19.2], [8.26, -5.19, 19.2], [5.35, -4.61, 19.26], [2.38, -4.01, 19.32], [13.06, -3.46, 19.22], [10.5, -1.34, 20.61], [7.66, -0.77, 20.51], [4.77, -0.21, 20.51], [1.61, 0.48, 20.64], [12.4, 0.93, 20.63], [9.55, 1.38, 20.6], [6.69, -5.72, 20.5], [3.77, -5.15, 20.58], [0.64, -4.49, 20.63], [11.44, -4.07, 20.61], [8.6, -3.58, 20.58], [5.73, -2.95, 20.52], [2.65, -2.31, 20.7], [13.34, -1.78, 20.62], [1.23, -1.26, 1.72], [0.33, -6.41, 1.75], [13.09, -3.82, 1.67], [3.97, -1.15, 1.72], [3.06, -6.34, 1.75], [2.15, -3.8, 1.73], [6.73, -1.09, 1.61], [5.79, -6.24, 1.61], [4.87, -3.7, 1.64], [9.46, -1.11, 1.59], [8.56, -6.24, 1.6], [7.64, -3.66, 1.59], [12.19, -1.22, 1.63], [11.28, -6.32, 1.62], [10.37, -3.71, 1.6], [0.32, -2.46, 3.91], [13.06, 0.13, 3.92], [12.15, -5.0, 3.89], [3.09, -2.48, 3.92], [2.16, 0.1, 3.95], [1.24, -5.05, 3.94], [5.82, -2.44, 3.86], [4.91, 0.12, 3.9], [4.0, -5.05, 3.91], [8.54, -2.41, 3.84], [7.63, 0.17, 3.84], [6.73, -4.99, 3.85], [11.25, -2.42, 3.87], [10.34, 0.16, 3.85], [9.44, -4.98, 3.84], [13.05, -3.72, 6.11], [12.13, -1.11, 6.09], [11.25, -6.27, 6.09], [2.14, -3.78, 6.09], [1.25, -1.16, 6.12], [0.33, -6.29, 6.16], [4.95, -3.82, 6.07], [4.01, -1.19, 6.07], [3.07, -6.36, 6.17], [7.64, -3.76, 6.04], [6.73, -1.2, 6.07], [5.83, -6.36, 6.1], [10.35, -3.7, 6.08], [9.43, -1.14, 6.07], [8.53, -6.31, 6.05], [12.18, -4.87, 8.4], [11.19, -2.3, 8.36], [10.34, 0.27, 8.31], [1.3, -4.97, 8.45], [0.17, -2.28, 8.24], [13.07, 0.27, 8.4], [4.03, -5.25, 8.38], [3.32, -2.71, 8.1], [2.18, -0.02, 8.41], [6.72, -5.16, 8.33], [5.88, -2.6, 8.31], [4.9, -0.08, 8.33], [9.45, -4.96, 8.27], [8.52, -2.47, 8.3], [7.61, 0.04, 8.35], [10.51, -1.36, 12.03], [7.54, -0.7, 12.05], [4.64, -0.13, 12.07], [1.77, 0.44, 12.14], [12.47, 0.88, 12.07], [9.53, -6.3, 12.0], [6.58, -5.64, 12.06], [3.73, -5.11, 12.12], [0.8, -4.59, 12.08], [11.53, -4.11, 12.02], [8.52, -3.5, 12.03], [5.6, -2.87, 12.06], [2.71, -2.33, 12.14], [13.4, -1.87, 12.11], [10.18, -2.98, 13.44], [7.24, -2.38, 13.46], [4.32, -1.81, 13.49], [1.4, -1.27, 13.52], [12.11, -0.76, 13.47], [9.19, -0.21, 13.44], [6.27, 0.39, 13.47], [3.36, 0.95, 13.51], [0.44, -6.24, 13.5], [11.15, -5.73, 13.44], [8.22, -5.15, 13.45], [5.31, -4.56, 13.49], [2.39, -4.01, 13.51], [13.11, -3.51, 13.48], [10.5, -1.31, 14.89], [7.58, -0.74, 14.9], [4.65, -0.17, 14.94], [1.74, 0.38, 14.95], [12.45, 0.91, 14.91], [9.53, -6.26, 14.88], [6.6, -5.69, 14.91], [3.68, -5.13, 14.95], [0.76, -4.59, 14.94], [11.48, -4.06, 14.89], [8.55, -3.5, 14.89], [5.63, -2.92, 14.93], [2.71, -2.37, 14.95], [13.42, -1.84, 14.93], [10.18, -2.96, 16.32], [7.26, -2.4, 16.34], [4.33, -1.83, 16.39], [1.41, -1.28, 16.39], [12.13, -0.74, 16.34], [9.2, -0.2, 16.32], [6.28, 0.36, 16.35], [3.36, 0.93, 16.4], [0.43, -6.24, 16.37], [11.15, -5.71, 16.33], [8.23, -5.16, 16.33], [5.31, -4.59, 16.37], [2.38, -4.03, 16.4], [13.1, -3.49, 16.35], [10.51, -1.31, 17.75], [7.6, -0.76, 17.76], [4.66, -0.19, 17.81], [1.73, 0.39, 17.82], [12.45, 0.92, 17.77], [9.54, -6.28, 17.75], [6.62, -5.71, 17.77], [3.68, -5.14, 17.83], [0.76, -4.57, 17.81], [11.48, -4.06, 17.76], [8.57, -3.52, 17.76], [5.64, -2.95, 17.79], [2.7, -2.38, 17.84], [13.42, -1.82, 17.79], [1.19, -1.09, 10.78], [12.13, -0.88, 10.62], [9.26, -0.3, 10.63], [6.26, 0.47, 10.64], [3.38, -6.73, 10.66], [0.48, -6.24, 10.65], [11.22, -5.87, 10.61], [8.29, -5.15, 10.63], [5.31, -4.47, 10.65], [2.46, -4.08, 10.72], [13.21, -3.54, 10.62], [10.21, -3.14, 10.63], [7.27, -2.32, 10.65], [4.24, -1.74, 10.63], [1.87, -2.45, 9.48]]}, "run_times": ["search for forms and paths on the learned potential PET-MAD, 17 runs (128 to 188 atoms): 1 to 2,414 s each on 8 vCPUs (AMD EPYC, AMD EPYC 9755, Intel Xeon).", "search for forms and paths on the learned potential PET-MAD, 2 runs (187 to 188 atoms): 16 to 8,517 s each on 16 vCPUs (AMD EPYC, AMD EPYC 9755).", "force constants on the learned potential PET-MAD, from which DFT's optimiser starts, 13 runs (187 to 188 atoms): 57 to 485 s each on 8 vCPUs (AMD EPYC, AMD EPYC 9755, Intel Xeon).", "r²SCAN relaxations of forms, paths and saddles in the DFT code, 18 runs (187 to 188 atoms): 13 to 299 s each on one H100.", "r²SCAN single point, with a search for lower electronic states, in the DFT code, 19 runs (128 to 188 atoms): 34 to 70 s each on one H100.", "PBEsol stresses of the perfect crystal, for its lattice, in the DFT code (1 atoms): 5 s on 16 vCPUs (AMD EPYC).", "PBEsol single point, with a search for lower electronic states, in the DFT code, 8 runs (128 to 188 atoms): 28 to 37 s each on one H100.", "RPBE stresses of the perfect crystal, for its lattice, in the DFT code (1 atoms): 4 s on 16 vCPUs (AMD EPYC).", "RPBE single point, with a search for lower electronic states, in the DFT code, 8 runs (128 to 188 atoms): 18 to 42 s each on one H100.", "r²SCAN single point, with a search for lower electronic states, in the DFT code (187 atoms): 56 s on one H200.", "PBEsol single point, with a search for lower electronic states, in the DFT code (187 atoms): 27 s on one H200.", "RPBE single point, with a search for lower electronic states, in the DFT code (187 atoms): 27 s on one H200.", "r²SCAN relaxations of forms, paths and saddles in the DFT code, 3 runs (128 to 129 atoms): 815 to 1,169 s each on 8 vCPUs (Intel Xeon).", "r²SCAN single point, with a search for lower electronic states, in the DFT code (128 atoms): 387 s on 16 vCPUs (AMD EPYC).", "PBEsol single point, with a search for lower electronic states, in the DFT code (128 atoms): 217 s on 16 vCPUs (AMD EPYC).", "RPBE single point, with a search for lower electronic states, in the DFT code (128 atoms): 160 s on 16 vCPUs (AMD EPYC)."]}